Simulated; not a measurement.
{"formula": "YSc2Ag3", "space_group": "P4/mmm", "property": "Bader charges", "method": {"name": "r²SCAN, with Bader's analysis of the density", "program": "our DFT code", "known_error": "In our tests on over 100 crystals, our DFT code's and VASP's mean charges of an element differed by 0.01 e in the median, and by about 0.3 e at most, in perchlorates, where our DFT code's match a calculation with all the electrons."}, "notes": ["Sites are numbered by element in the order of the structure's list, and are given only where an element's atoms differ by 0.05 e or more.", "A Bader charge is not an oxidation state: in a salt it's usually smaller, and in an alloy it also counts how the atoms share the space.", "Our own script averages the atoms' charges, and gives any maximum of the density on a bond between two like atoms of a non-metal or metalloid to those atoms.", "Electrons between the atoms, as in an electride, count as an atom's unless the density has a maximum there."], "structure": {"cell": {"a": 3.487, "c": 10.433}, "sites": [["Y", "1a", 0, 0, 0], ["Sc", "2g", 0, 0, 0.3399], ["Ag", "1d", 0.5, 0.5, 0.5], ["Ag", "2h", 0.5, 0.5, 0.188]], "relaxed_in": "r²SCAN", "starting_structure": "a calculated one from the Alexandria database"}, "values": {"mean_charges_e": {"Y": 1.57, "Sc": 1.55, "Ag": -1.55}, "charges_of_unlike_sites_e": {"Ag1": -1.52, "Ag2": -1.57}, "mean_basin_volumes_Å3": {"Y": 17.1, "Sc": 12.2, "Ag": 28.5}}, "ground_state": {"method": "r²SCAN", "program": "our DFT code", "energy_above_hull_meV_per_atom": 8, "magnetic_order": "none"}, "run_times": {"this_property": ["Our DFT code, r²SCAN single point with Bader charges (6 atoms, 726 k-points): 15 s on 4 vCPUs (AMD EPYC)."]}}